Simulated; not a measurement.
{"formula": "AgCd2AlS4", "space_group": "I-42m", "property": "point defect", "of": {"defect": "Mg on Al's site"}, "method": {"name": "r²SCAN supercell at one k-point, searched from several starting structures in PBEsol, corrected for its size, and set against HSE06's band edges", "program": "VASP 6.6.1, with our DFT code for the band edges and the permittivity, and pydefect 0.10.1 for the correction", "known_error": "Twenty-four acceptors' levels were 0.26 eV from measured ones on average, and mostly too deep, and localised holes were up to 0.8 eV too deep; formation energies were 0.5 eV off for Schottky and Frenkel pairs, nearly all in halides, and a like calculation of neutral oxygen vacancies was 0.8 eV off."}, "notes": ["Charges from +3 to −1 were calculated, in a supercell of 48 atoms whose images lie 10.7 Å apart. There, at one mean-value k-point, away from Γ, VASP relaxed 15 defect structures with PBEsol, and then, with r²SCAN, the best at each charge that the defect held. A relaxation stops, often at its first step in the second functional, once it is predicted to gain under 4 meV more in the first or 8 meV in the second, and that gain is counted. One that runs out of steps may have up to 50 meV left. The size correction (after Kumagai and Oba) uses a static permittivity of 8.3 to 8.6 by axis.", "The remaining notes are on the crystal's structure and ground state.", "r²SCAN puts Cu's and Ag's filled d levels too high, so such a compound's gap is typically 0.6 to 1.1 eV too narrow, and can close."], "caution": "Some of these results are doubtful; see the notes after them.", "structure": {"cell": {"a": 5.818, "c": 10.997}, "sites": [["Ag", "2a", 0, 0, 0], ["Cd", "4d", 0, 0.5, 0.25], ["Al", "2b", 0, 0, 0.5], ["S", "8i", 0.2271, 0.2271, 0.3843]], "relaxed_in": "r²SCAN", "starting_structure": "a calculated one, made by putting other elements into a structure from the Materials Project or the Crystallography Open Database and relaxing it with the learned potential PET-OMat"}, "values": {"host_band_gap_eV": 2.47, "stable_charges": [0, -1], "further_charges_may_be_stable": true, "transition_levels": [{"charges": "0/-1", "above_valence_band_eV": 0.57, "below_conduction_band_eV": 1.9}], "formation_energy_with_fermi_level_at_valence_band_top_eV": {"+1": 1.58, "0": 1.24, "-1": 1.81}, "formation_energy_with_fermi_level_in_mid_gap_eV": 0.58, "growth_for_these_energies": {"favours_the_defect": "most", "chemical_potentials_from_elements_at_0_K_eV": {"Mg": -3.32, "Al": -3.41}, "in_equilibrium_with": ["solid AgAlS₂ from the Materials Project", "solid AgS₂ (structure by analogy)", "solid Ag₂S from the Materials Project", "solid MgS from the Materials Project"]}, "unpaired_electrons": {"0": 1, "-1": 0}}, "ground_state": {"method": "r²SCAN", "program": "our DFT code", "energy_above_hull_meV_per_atom": 0, "magnetic_order": "none"}, "notes_on_the_results": {"notes": ["Aligned by the mean electrostatic potential, HSE06's valence-band top lies 0.52 eV below r²SCAN's, and its conduction-band bottom 0.17 eV above r²SCAN's, whose gap is 1.79 eV with the supercell's settings. Unless it is said below, a deep level stays put while those edges move, so its depth changes by that edge's shift.", "At the level (0/−1) the hole is localised on and around one Ag (one with 4 S neighbours), though it is at the point of spreading. Its energy is taken from the orbital that it empties, in the distorted cell with that orbital filled, since r²SCAN would spread it out, and moves with the valence-band top from r²SCAN to HSE06. In our tests holes that spread this far over their neighbours came out 0.2 to 0.3 eV too deep in a cell of the usual size. It isn't known whether the defect can turn positive, since no starting structure put a second hole into the first one's distortion.", "At a charge of −1, it has 4 S at 2.40 Å, where Al had 4 S at 2.26 Å. At a charge of 0 the defect has the localised hole. 35% of its orbital is on one Ag, with 31% in all on three S nearby. The Ag's 4 bonds to S, of 2.52 to 2.60 Å, shorten by between 0.03 and 0.07 Å.", "At a charge of +1 it or the atoms near it can rearrange, but the best such structure that was found misses being stable by 0.34 eV where it comes nearest: it has 4 S at 2.33 to 2.46 Å, where Al had 4 S at 2.26 Å, and lies 0.5 Å off the site, and 2 S atoms have moved 0.8 to 0.9 Å off their sites, and two S have formed a bond of 2.13 Å.", "The following capture's numbers are only for information, and aren't settled, since the carrier is loosely trapped, and in GaN such a one's emission came out 0.8 eV too low. At a charge of 0 the defect can capture an electron from the conduction-band bottom, which frees 1.90 eV. The atoms then move, by 1.8 amu^½ Å in mass-weighted distance, and give 0.29 eV to phonons, so the emission peaks at 1.61 eV. Of that relaxation, 0.12 eV is the correction for the cell's size, mostly for the ions' polarisation beyond it. The motion and its forces are only those within the cell. By the forces that set off that motion, the phonons' mean energy is 32 meV, and so the Huang–Rhys factor is 9.1. That makes the band 0.23 eV wide at half its height in the cold, and 0.31 eV at 300 K. The two states' parabolas cross 2.2 eV up, which is the classical barrier to capture without light. Any error in HSE06's gap passes into these energies.", "With the Fermi level less than 0.66 eV below the conduction-band bottom its energy is below zero, so it would form until it had pushed the Fermi level back.", "Only the nearest neighbours are listed, so longer bonds may be left out. HSE06 often makes so wide a gap too narrow, by a few tenths of an eV or, in the widest, by over 2 eV, so levels may lie further from one edge or both than is given, and one just inside the true gap may be missed. The edges' error also passes into the formation energies of charged states, and of those with a shallow or localised carrier."]}, "run_times": {"this_property": ["Our DFT code, r²SCAN single point (8 atoms, 75 k-points): 7 s on 4 vCPUs (AMD EPYC).", "Our DFT code, HSE06 single point with band energies (8 atoms, 75 k-points, bands at 2 k-points): 58 s on 16 vCPUs (AMD EPYC).", "Our DFT code, r²SCAN single point with band energies (8 atoms, 5×5×5 k-mesh, bands at 4 k-points): 8 s on 4 vCPUs (AMD EPYC).", "Our DFT code, r²SCAN DFPT Γ-point phonons, permittivity and Born charges with their ground state (8 atoms, 75 k-points, further k-points of its own for the field's response): 75 s on 4 vCPUs (Intel Xeon 6975P-C).", "pydefect, finite-size charge corrections, 18 runs: 2 s each on 4 vCPUs (AMD EPYC), summing to 36 s.", "Its runs, timed or not, include those on the perfect crystal, and any on an element, but not those behind its hull of competing phases."]}}